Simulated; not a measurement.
{"formula": "K3Bi2CrSe6", "space_group": "C2/m", "property": "effective masses", "method": {"name": "r²SCAN+rVV10 without spin–orbit coupling or phonons, as the bare bands' conductivity masses, averaged over each edge's carriers at 300 K", "program": "The DFT code and BoltzTraP2 26.3.1", "known_error": "We have no test on magnets, whose masses depend strongly on the functional."}, "notes": ["A carrier's mass is the harmonic mean over directions.", "The distance to the next band is the least at one k-point, among the states within 0.1 eV of the edge.", "The masses are averaged over magnetic domains.", "Spin–orbit coupling on its heavy atoms can change the masses markedly.", "The moments are held in their order, which a real crystal may have lost at 300 K. Another order, even of nearly the same energy, can halve or double a heavy mass.", "Values are capped at 50 mₑ. A heavier mass is only rough, and the interpolation's noise can make it far too light.", "The remaining notes are on the crystal's structure and ground state.", "Without spin–orbit coupling, the gap in r²SCAN+rVV10 of a compound of Pb, Bi or Po can be far wider than the real one, as it is in PbTe and Bi₂Te₃.", "With spin–orbit coupling a gap in r²SCAN+rVV10 is usually too narrow, so it needn't be nearer the real one than the gap without.", "r²SCAN+rVV10 can choose the wrong magnetic order, or give one to a crystal that really has none."], "caution": "Some of these results are doubtful; see the notes after them.", "values": {"electron_mass_mₑ": 2.7, "electron_masses_by_direction_mₑ": {"at 2° from a": 1.7, "along b": 2.2, "at 2° from the normal to the ab plane": 19}, "electron_density_of_states_mass_mₑ": 3.5, "effective_density_of_conduction_states_at_300_K_per_cm3": 1.6e+20, "distance_to_the_next_conduction_band_of_its_spin_eV": 0.01, "hole_mass_mₑ": 1.4, "hole_masses_by_direction_mₑ": {"along b": 0.81, "along a": 1.2, "normal to the ab plane": "over 50"}, "hole_density_of_states_mass_mₑ": 7.2, "effective_density_of_valence_states_at_300_K_per_cm3": 4.9e+20, "distance_to_the_next_valence_band_of_its_spin_eV": 0.01}, "structure": {"cell": {"a": 7.151, "b": 12.386, "c": 7.897, "beta": 107.72}, "sites": [["K", "2a", 0, 0, 0], ["K", "4g", 0, 0.3228, 0], ["Bi", "4h", 0, 0.1653, 0.5], ["Cr", "2d", 0, 0.5, 0.5], ["Se", "4i", 0.2704, 0, 0.7048], ["Se", "8j", 0.2166, 0.3502, 0.7011]], "relaxed_in": "r²SCAN+rVV10", "starting_structure": "a calculated one from the Alexandria database"}, "ground_state": {"method": "r²SCAN+rVV10", "program": "dft", "energy_above_hull_meV_per_atom": 35, "magnetic_order": "antiferromagnetic", "kind_of_order_is_decided_in_this_method": false}, "notes_on_the_results": {"notes": ["Holes: 0.81 mₑ along b, 1.19 along a and 53 normal to the ab plane, with a harmonic mean of 1.44. Their density-of-states mass, with all bands and valleys, is 7.22 mₑ. At the edge's own wavevector, the next band of its spin lies 0.16 eV lower. Among the states within 0.1 eV of the edge, that vertical distance falls to about 0.01 eV.", "HSE06 puts a band edge in another valley, so the masses may differ from these.", "The magnetic cell is twice as large as the crystal's primitive cell. That folds the bands, so the next band can be the same one, brought from another wavevector.", "The remaining notes are on the crystal's structure and ground state.", "The magnetic order is undecided, since the lowest states are too close to rank with confidence. The spins lie 7.2 Å or more apart and hardly couple, so they would be paramagnetic at all but the lowest temperatures.", "The gap depends on the order: in r²SCAN+rVV10 and on the same k-points, another state, with a net moment of 3.0 μB per formula unit, has a gap that is 0.10 eV narrower.", "The ground state's band edges weren't searched for again with spin–orbit coupling, so its gap with that may be too wide."]}, "run_times": {"this_property": ["r²SCAN+rVV10 single point with band energies, 7 runs (24 atoms, 90 k-points, spin-polarised): from 42 s (bands at 1 k-point) to 6.3 min (bands at 320 k-points) on 16 vCPUs, summing to 21 min.", "BoltzTraP2, band interpolation and Boltzmann transport (24 atoms, 14 bands, 728 irreducible k-points): 37 s on 4 vCPUs (AMD EPYC).", "Together these used 5.7 vCPU-hours."]}}